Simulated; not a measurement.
{"formula": "Co3RhIr12", "space_group": "P4/mmm", "property": "altermagnetism and spin splitting", "method": {"name": "r²SCAN", "program": "dft", "known_error": "Its classing of a given order agreed with a second analysis for all 137 antiferromagnets in our tests, so it is as sure as the calculated order and structure."}, "notes": ["The values leave out spin–orbit coupling.", "The remaining notes are on the crystal's structure and ground state.", "r²SCAN puts the magnetic metals Cr, Fe and Co too low in energy beside many of their compounds, so one that has been made can seem unstable, most of all where that element is among its competing phases.", "r²SCAN can give a metal moments that are too large, or that the real one lacks, and can choose the wrong order."], "values": {"is_altermagnet": false, "largest_spin_moment_within_a_sphere_μB": 2.05}, "structure": {"cell": {"a": 3.796, "c": 15.182}, "sites": [["Co", "1a", 0, 0, 0], ["Co", "2g", 0, 0, 0.2485], ["Rh", "1b", 0, 0, 0.5], ["Ir", "1c", 0.5, 0.5, 0], ["Ir", "1d", 0.5, 0.5, 0.5], ["Ir", "2h", 0.5, 0.5, 0.2486], ["Ir", "4i", 0, 0.5, 0.1243], ["Ir", "4i", 0, 0.5, 0.373]], "relaxed_in": "r²SCAN", "starting_structure": "a calculated one from the Alexandria database"}, "ground_state": {"method": "r²SCAN", "program": "dft", "energy_above_hull_meV_per_atom": 36, "magnetic_order": "antiferromagnetic"}, "notes_on_the_results": {"notes": ["In the calculated order, spins are opposed in all of the Co1–Co2 pairs at 3.77 Å and in half of the Co1–Co1 pairs at 3.80 Å. An element's sites are numbered as they come in the structure. The real crystal's pattern can be another.", "It isn't an altermagnet, since a translation takes one spin's atoms to the other's, which makes the two spins' bands the same at every k-point. None of the orders that were searched is one."]}}